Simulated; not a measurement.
{"series": "SiHCl* → SiH* + Cl*, on the clean faces of conductors", "what_changes": "the face", "about": "These values are gathered from the members' own records, and the series may have further members that aren't given here. A pair of members is compared in the methods that have both. The methods disagree on it if two put it in opposite orders, each by more than any stated margin, and it's otherwise too close to tell if one is within that margin. Signs are counted likewise. A percentage is null where the mean size is within the margin. Agreement between methods doesn't show that they're right.", "quantities": [{"quantity": "the reaction's energy, in eV", "methods_and_checks": ["Plane-wave PAW DFT. rev-vdW-DF2 made the structures and vibrations, from starts that learned potentials proposed, and r²SCAN+rVV10, optB88-vdW and RPBE are single points on those structures. optB88-vdW is close kin to rev-vdW-DF2, so their agreement shows little, and RPBE has no dispersion, so it binds large fragments too weakly. A star marks what is adsorbed. Each fragment is alone in its cell on a clean face, where a film that grows is crowded and rough. Energies are electronic, with no zero-point energy unless they say so. Against 9 binding energies of H, O and small molecules on Ru, Rh and Ir, derived from measurements, the mean absolute error was 0.33 eV (29% of the mean size) in rev-vdW-DF2, 0.49 (43%) in r²SCAN+rVV10, 0.33 (29%) in optB88-vdW and 0.29 (25%) in RPBE. In rev-vdW-DF2, all of them were too strong. RPBE's error is mostly that of NH₃ and two alkanes, which it binds too weakly or not at all. In rev-vdW-DF2, 7 differences between them of over 0.2 eV (0.61 on average) were 25% off, and 100% had the right sign. So rev-vdW-DF2 missed our pass mark (0.2 eV and 25%, with differences under 50% off and 85% right in sign). Trends between faces are barely tested. No measured case had a halogen, a precursor or a large ligand, or was on Mo or a compound."], "members": [{"member": "C49-TiSi₂(021)", "rev-vdW-DF2": -0.67, "r²SCAN+rVV10": -0.68, "optB88-vdW": -0.56, "RPBE": -0.45}, {"member": "C54-TiSi₂(111)", "rev-vdW-DF2": 0.14, "r²SCAN+rVV10": 0.23, "optB88-vdW": 0.24, "RPBE": 0.33}, {"member": "C54-TiSi₂(131)", "rev-vdW-DF2": -0.63, "r²SCAN+rVV10": -0.56, "optB88-vdW": -0.69, "RPBE": -0.66}, {"member": "Co(0001)", "rev-vdW-DF2": -0.56, "r²SCAN+rVV10": -0.58, "optB88-vdW": -0.52, "RPBE": -0.38}, {"member": "CoSi(100)", "rev-vdW-DF2": 0.15, "r²SCAN+rVV10": 0.2, "optB88-vdW": 0.16, "RPBE": 0.12}, {"member": "CoSi₂(110)", "rev-vdW-DF2": -0.4, "r²SCAN+rVV10": -0.63, "optB88-vdW": -0.25, "RPBE": -0.32}, {"member": "CoSi₂(111)", "rev-vdW-DF2": 0.06, "r²SCAN+rVV10": -0.2, "optB88-vdW": 0.21, "RPBE": 0.05}, {"member": "CsCl-type RuSi(110)", "rev-vdW-DF2": 0.54, "r²SCAN+rVV10": 0.53, "optB88-vdW": 0.62, "RPBE": 0.76}, {"member": "Cu(111)", "rev-vdW-DF2": -0.07, "r²SCAN+rVV10": -0.31, "optB88-vdW": -0.02, "RPBE": 0.19}, {"member": "HfSi(210)", "rev-vdW-DF2": -0.16, "r²SCAN+rVV10": -0.12, "optB88-vdW": -0.21, "RPBE": -0.19}, {"member": "Ir(111)", "rev-vdW-DF2": -0.22, "r²SCAN+rVV10": -0.33, "optB88-vdW": -0.15, "RPBE": -0.06}, {"member": "IrSi(011)", "rev-vdW-DF2": -0.01, "r²SCAN+rVV10": -0.04, "optB88-vdW": 0.03, "RPBE": -0.16}, {"member": "MnP-type RhSi(011)", "rev-vdW-DF2": -0.04, "r²SCAN+rVV10": -0.05, "optB88-vdW": -0.04, "RPBE": -0.2}, {"member": "Mo(110)", "rev-vdW-DF2": -0.96, "r²SCAN+rVV10": -1.03, "optB88-vdW": -0.97, "RPBE": -0.68}, {"member": "Mo(321)", "rev-vdW-DF2": -1.22, "r²SCAN+rVV10": -1.32, "optB88-vdW": -1.21, "RPBE": -1.12}, {"member": "Mo₃Si(110)", "rev-vdW-DF2": 0.05, "r²SCAN+rVV10": 0.08, "optB88-vdW": 0.05, "RPBE": 0.23}, {"member": "Mo₅Si₃(110)", "rev-vdW-DF2": -0.37, "r²SCAN+rVV10": -0.42, "optB88-vdW": -0.33, "RPBE": -0.18}, {"member": "NbSi₂(10-12)", "rev-vdW-DF2": -0.53, "r²SCAN+rVV10": -0.61, "optB88-vdW": -0.54, "RPBE": -0.33}, {"member": "Ni(111)", "rev-vdW-DF2": -0.5, "r²SCAN+rVV10": -0.62, "optB88-vdW": -0.45, "RPBE": -0.3}, {"member": "NiSi(010)", "rev-vdW-DF2": -0.18, "r²SCAN+rVV10": -0.14, "optB88-vdW": -0.19, "RPBE": -0.08}, {"member": "NiSi(111)", "rev-vdW-DF2": -0.93, "r²SCAN+rVV10": -1.16, "optB88-vdW": -0.83, "RPBE": -0.81}, {"member": "NiSi₂(111)", "rev-vdW-DF2": -0.26, "r²SCAN+rVV10": -0.34, "optB88-vdW": -0.24, "RPBE": -0.2}, {"member": "PtSi(011)", "rev-vdW-DF2": -0.4, "r²SCAN+rVV10": -0.53, "optB88-vdW": -0.35, "RPBE": -0.37}, {"member": "Rh(100)", "rev-vdW-DF2": -1.25, "r²SCAN+rVV10": -1.45, "optB88-vdW": -1.17, "RPBE": -1.14}, {"member": "Rh(111)", "rev-vdW-DF2": -0.5, "r²SCAN+rVV10": -0.61, "optB88-vdW": -0.43, "RPBE": -0.31}, {"member": "Rh(211)", "rev-vdW-DF2": -1.28, "r²SCAN+rVV10": -1.31, "optB88-vdW": -1.31, "RPBE": -1.22}, {"member": "Ru(0001)", "rev-vdW-DF2": -0.48, "r²SCAN+rVV10": -0.52, "optB88-vdW": -0.46, "RPBE": -0.15}, {"member": "ScSi(010)", "note": "SiHCl* has a pose 0.74 eV lower in rev-vdW-DF2 that counts as broken, though its Si–Cl distance is only 2.94 Å, so its energy depends on where a bond is taken to end.", "rev-vdW-DF2": -1.74, "r²SCAN+rVV10": -1.85, "optB88-vdW": -1.79, "RPBE": -1.54}, {"member": "TaSi₂(10-12)", "rev-vdW-DF2": -0.4, "r²SCAN+rVV10": -0.47, "optB88-vdW": -0.4, "RPBE": -0.28}, {"member": "TiSi(210)", "rev-vdW-DF2": 0.0, "r²SCAN+rVV10": 0.05, "optB88-vdW": -0.03, "RPBE": 0.02}, {"member": "Ti₅Si₃(0001)", "note": "SiHCl* has no spin in r²SCAN+rVV10, which would make the slab a stronger magnet. Its energy includes rev-vdW-DF2's change with spin less the clean slab's, of -0.01 eV. SiHCl* had the program's warning on its electronic state: unconfirmed state. Cl* has no spin in r²SCAN+rVV10, which would make the slab a stronger magnet. Its energy includes rev-vdW-DF2's change with spin less the clean slab's, of -0.03 eV. Cl* had the program's warning on its electronic state: unconfirmed state. SiH* has no spin in r²SCAN+rVV10, which would make the slab a stronger magnet. Its energy includes rev-vdW-DF2's change with spin less the clean slab's, of -0.01 eV. SiH* had the program's warning on its electronic state: unconfirmed state.", "rev-vdW-DF2": -1.1, "r²SCAN+rVV10": -1.14, "optB88-vdW": -1.07, "RPBE": -0.89}, {"member": "W(110)", "rev-vdW-DF2": -0.84, "r²SCAN+rVV10": -0.93, "optB88-vdW": -0.83, "RPBE": -0.56}, {"member": "ZrSi₂(021)", "rev-vdW-DF2": -0.8, "r²SCAN+rVV10": -0.87, "optB88-vdW": -0.74, "RPBE": -0.58}, {"member": "hexagonal MoSi₂(10-11)", "rev-vdW-DF2": -0.51, "r²SCAN+rVV10": -0.62, "optB88-vdW": -0.41, "RPBE": -0.35}, {"member": "tetragonal MoSi₂(110)", "rev-vdW-DF2": -0.32, "r²SCAN+rVV10": -0.28, "optB88-vdW": -0.37, "RPBE": -0.18}, {"member": "tetragonal MoSi₂(112)", "note": "SiH* moves distant atoms of the slab by up to 0.42 Å, so its energy may include a change of the face itself.", "rev-vdW-DF2": -0.33, "r²SCAN+rVV10": -0.39, "optB88-vdW": -0.25, "RPBE": -0.37}, {"member": "tetragonal WSi₂(112)", "rev-vdW-DF2": -0.32, "r²SCAN+rVV10": -0.38, "optB88-vdW": -0.31, "RPBE": -0.35}, {"member": "δ-Ni₂Si(100)", "rev-vdW-DF2": -0.07, "r²SCAN+rVV10": -0.12, "optB88-vdW": -0.07, "RPBE": -0.03}], "agreement": {"margin": 0.05, "all methods but RPBE": {"on_each_member's_sign": {"agree": 32, "disagree": 1, "too_close_to_tell": 5}, "on_each_pair's_order": {"agree": 596, "disagree": 26, "too_close_to_tell": 81}}, "all methods": {"on_each_member's_sign": {"agree": 31, "disagree": 2, "too_close_to_tell": 5}, "on_each_pair's_order": {"agree": 547, "disagree": 52, "too_close_to_tell": 104}}, "r²SCAN+rVV10 against rev-vdW-DF2": {"on_each_member's_sign": {"agree": 33, "disagree": 1, "too_close_to_tell": 4}, "on_each_pair's_order": {"agree": 622, "disagree": 13, "too_close_to_tell": 68}, "mean_difference": -0.0634, "mean_absolute_difference_as_percent_of_the_mean_size": 17.0, "mean_absolute_difference_in_changes_between_members_as_percent_of_their_mean_size": 18.7}, "optB88-vdW against rev-vdW-DF2": {"on_each_member's_sign": {"agree": 33, "disagree": 0, "too_close_to_tell": 5}, "on_each_pair's_order": {"agree": 635, "disagree": 3, "too_close_to_tell": 65}, "mean_difference": 0.0324, "mean_absolute_difference_as_percent_of_the_mean_size": 9.6, "mean_absolute_difference_in_changes_between_members_as_percent_of_their_mean_size": 11.7}, "RPBE against rev-vdW-DF2": {"on_each_member's_sign": {"agree": 31, "disagree": 1, "too_close_to_tell": 6}, "on_each_pair's_order": {"agree": 591, "disagree": 24, "too_close_to_tell": 88}, "mean_difference": 0.115, "mean_absolute_difference_as_percent_of_the_mean_size": 28.1, "mean_absolute_difference_in_changes_between_members_as_percent_of_their_mean_size": 25.4}}}, {"quantity": "the barrier, as the rise from the reactants to the highest of them, the top and the products, in eV", "methods_and_checks": ["Plane-wave PAW DFT. rev-vdW-DF2 made the structures and vibrations, from starts that learned potentials proposed, and r²SCAN+rVV10, optB88-vdW and RPBE are single points on those structures. optB88-vdW is close kin to rev-vdW-DF2, so their agreement shows little, and RPBE has no dispersion, so it binds large fragments too weakly. A star marks what is adsorbed. Each fragment is alone in its cell on a clean face, where a film that grows is crowded and rough. Energies are electronic, with no zero-point energy unless they say so. Against 15 barriers of small molecules on Ru, Rh, Ir and NiAl, derived from measurements (three are those of functionals that match molecular beams, one of them RPBE), the mean absolute error was 0.41 eV (46% of the mean size) in rev-vdW-DF2, 0.50 (55%) in r²SCAN+rVV10, 0.35 (39%) in optB88-vdW and 0.16 (18%) in RPBE. On average rev-vdW-DF2 put the 7 from the gas 0.56 eV (77%) too low, the 5 splittings on the surface 0.29 eV (31%) too low and the 3 recombinations 0.28 eV (22%) too high. In rev-vdW-DF2, 29 differences between them of over 0.2 eV (0.87 on average) were 58% off, and 86% had the right sign. So rev-vdW-DF2 missed our pass mark (0.2 eV and 25%, with differences under 50% off and 85% right in sign). RPBE met it. Trends between faces are barely tested. No measured case had a halogen, a precursor or a large ligand, or was on Mo or a silicide."]}]}